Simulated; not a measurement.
{"series": "The residual resistivity of aluminides with Ta on sites of Al, about 6 for each 100 of all the crystal's sites", "what_changes": "the host", "about": "These values are gathered from the members' own records, and the series may have further members that aren't given here. A pair of members is compared in the methods that have both. The methods disagree on it if two put it in opposite orders, each by more than any stated margin, and it's otherwise too close to tell if one is within that margin. Signs are counted likewise. A percentage is null where the mean size is within the margin. Agreement between methods doesn't show that they're right.", "quantities": [{"quantity": "the residual resistivity, in µΩ·cm", "methods_and_checks": ["The Kubo–Greenwood formula on plane-wave DFT in VASP, with our own extrapolation from an added scattering rate η to none, in three random supercells of about 200 sites, with their atoms at rest after relaxations by a learned potential and then PBEsol. The cells' scatter leaves a value unsure by several per cent or more, in all the methods alike, so close members' order is unsure. We didn't calculate whether a crystal would hold so much disorder. We compared about 680 of our results with about 3 defects for each 100 sites, in PBEsol, with the dilute limit by another method and program, which they needn't match exactly. In hosts with ample carriers, about 530 defects with no spin gave a median of 0.99 times that limit, with four fifths between 0.78 and 1.22 times, and all between 0.3 and 2.5. Another 70 weak scatterers, whose limit is under 5 µΩ·cm, gave 0.8 to 2.3 times, and 34 that were run with spin 0.2 to 1.9. In semimetals and other hosts with few carriers, 46 gave 0.1 to 3.3 times. That leaves out the cases that we call unresolved and ten whose guests lay in another place, and no larger amount was compared. The functionals share these errors, so their spread is no bound on them. This method narrowly passed its lab check on crystals. r²SCAN (or PBEsol, for three with moments) was off by a factor of 1.32 on average, where our limit for passing is 1.35, against the measured residual resistivities of 21 crystals with 2 to 26% of vacancies or solutes. It gave 0.6 to 1.3 times the measured value, but 3.5 times for one nitride whose perfect crystal is unstable. It put in the right order all ten pairs that differ only in amount, and whose measured values differ by over 20%. None had interstitials or exchanged atoms, and none was of NiAl, TiN, Ru, Mo, Rh or Ir."], "members": [{"member": "CuAl2 (θ phase), with 6.2 for each 100 of all its sites, which is 9% of its Al sites", "r²SCAN": 74.3, "PBEsol": 73.1, "LDA": 72.9}, {"member": "NiAl (CsCl type), with 6.1 for each 100 of all its sites, which is 12% of its Al sites", "note": "Its moments began parallel, and its electrons' spins never flip. Unaligned moments or spin–orbit coupling could raise the value. r²SCAN tends to overestimate metals' moments.", "PBEsol": 64.7, "r²SCAN": 63.4, "LDA": 65.7}, {"member": "RuAl (CsCl type), with 6.1 for each 100 of all its sites, which is 12% of its Al sites", "r²SCAN": 24.7, "PBEsol": 24.8, "LDA": 25.1}], "agreement": {"margin": 2.0, "all methods": {"on_each_member's_sign": {"agree": 3, "disagree": 0}, "on_each_pair's_order": {"agree": 3, "disagree": 0}}, "PBEsol against r²SCAN": {"on_each_member's_sign": {"agree": 3, "disagree": 0}, "on_each_pair's_order": {"agree": 3, "disagree": 0}, "mean_difference": 0.0667, "mean_absolute_difference_as_percent_of_the_mean_size": 1.6, "mean_absolute_difference_in_changes_between_members_as_percent_of_their_mean_size": 5.0}, "LDA against r²SCAN": {"on_each_member's_sign": {"agree": 3, "disagree": 0}, "on_each_pair's_order": {"agree": 3, "disagree": 0}, "mean_difference": 0.433, "mean_absolute_difference_as_percent_of_the_mean_size": 2.5, "mean_absolute_difference_in_changes_between_members_as_percent_of_their_mean_size": 7.5}}}]}